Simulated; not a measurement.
{"material": "amorphous SiO₂/largely crystalline HfO₂ with an oxide layer of C", "family": "dipole layers between amorphous silica and largely crystalline hafnia", "design": {"dopant": "C", "codopant": null, "share": 50}, "added_cations_1e14_per_cm2": {"C": 7.26}, "method": "Learned potentials made this structure. NEP89 quenched the two films, and PET-MAD relaxed them, and then, with every mass set to 25 u, melted the middle of the stack at 5000 K, held it at 3200 K for 4.5 ps, cooled it to 1400 K in 9 ps and then to 100 K, and relaxed it. r²SCAN at 500 eV (PAW, Γ point, dipole correction) then relaxed it for up to 12 steps, towards 0.12 eV/Å. Atoms tagged 0 stayed where the potentials put them, and those tagged 2 moved as one body. The undoped stacks' and crystalline oxides' values were calculated beforehand in the DFT code, with the same PAW files. A threshold shift is the vacuum step of a blank, which is the same stack with a layer of HfO₂, less this stack's. In trials with C alone, no chain of bonds joined the silica to the hafnia in 12 of 16 cells. The shift of such a cell is that of two separate faces with the oxide between them, and not of a bonded gate stack. About half of the carbon was free CO₂.", "check_against_measurements": "This method missed its check: for six elements, differences between mean shifts were 0.32 V off, where 0.25 was allowed and predicting no change gives 0.44. That supports a large change's direction, and not its size. The other quantities are unchecked. No measured shift was compared for C.", "limits": "There is no silicon channel, gate metal or fixed charge, and the layer was put at the interface by hand. The potentials have no explicit long-range electrostatics. PET-MAD's energies favour large dipoles more than r²SCAN's do, so it probably exaggerates differences between layers. The slab's free faces can set its gap. The melt's height is fixed by an assumed volume for each oxide, which the added thickness mostly repeats.", "note": "This is one small glass. Its step scatters from glass to glass by 0.6 to 1.2 V, depending on the layer, so only the mean of many is a prediction. A state's shares are as the DFT code divides it among the atoms, and another division would give other shares.", "zero_of_the_shifts": "The blank only adds HfO₂ to HfO₂, which should shift nothing, yet its vacuum step lies 0.26 ± 0.05 V from that of the stack with no layer, for an unknown cause. So the zero of these shifts is unsure by about that much, and those from the blank were mostly more negative than the measured ones.", "left_out_of_the_mean_because": "the gap was under 0.2 eV", "r2SCAN": {"vacuum_step_hafnia_less_silica_eV": -3.498, "slab_gap_eV": 0.009, "highest_filled_state_shares": {"Si": 0.02, "O": 0.84, "Hf": 0.11, "C": 0.03}, "lowest_empty_state_shares": {"Si": 0.01, "O": 0.58, "Hf": 0.36, "C": 0.06}, "threshold_shift_V": 2.018, "largest_force_left_eV_per_angstrom": 2.116, "dopants": {"C": {"effective_coordination_number": 1.87, "oxygen_bond_angstrom": 1.162, "share_of_its_oxygens_on_Si": 0.0, "share_of_its_oxygens_on_Hf": 0.4}}, "Si_O_Si_bridges": 47, "oxygens_on_one_Si": 3, "O_O_bonds": 1}, "structure_from_the_learned_potentials": {"cell_angstrom": [10.5, 10.5, 30.0], "elements": "Si O Si O O O O O O Si O O Si O O O Si O O O Si O O O Si O O O O O Si O Si Si Si Si Si Si O O O O O Si Si O O O Si O O Si O Si Si O O Si O Si O O O O Si O O O O O Si O O Hf O O O O O O O O Hf Hf O Hf O O Hf O O O O O O O O O Hf Hf Hf Hf Hf Hf Hf O Hf O O O O O Hf Hf Hf Hf O O O Hf O O O Hf O O O Hf O O O O O Hf Hf O O O O Hf O Hf O O O C O C O O O O C O O C O O O C C C O O O O O C", "tags": "001010011000010001111111000001010000111000110110110101100110010001101110211221221112112121212112221212111221111211212211222211222212122112121221111111111111111111111111", "positions_angstrom": [[4.132, 8.754, 5.749], [2.688, 8.373, 5.048], [9.985, 9.371, 11.366], [7.721, 10.191, 6.11], [8.793, 8.446, 12.04], [3.812, 10.216, 6.357], [1.936, 1.716, 5.868], [3.778, 3.125, 9.905], [4.513, 6.638, 11.877], [5.612, 3.394, 6.461], [0.353, 2.418, 7.958], [10.269, 0.332, 6.464], [8.254, 7.881, 8.285], [9.3, 2.808, 10.159], [8.756, 3.938, 7.72], [3.432, 5.638, 8.168], [9.342, 2.672, 8.551], [1.71, 1.351, 10.422], [2.113, 7.49, 11.995], [6.243, 2.495, 10.514], [3.576, 7.84, 11.401], [5.715, 4.997, 10.208], [8.032, 1.779, 12.316], [1.468, 6.143, 9.77], [0.407, 1.832, 6.419], [3.043, 1.366, 8.137], [9.001, 9.326, 8.268], [4.945, 4.82, 6.038], [0.233, 7.231, 5.369], [0.185, 8.28, 10.389], [9.237, 6.753, 5.807], [5.281, 4.403, 12.794], [8.638, 3.799, 6.093], [2.546, 6.866, 8.792], [3.883, 5.871, 6.612], [1.753, 7.31, 5.895], [0.915, 6.96, 11.042], [6.494, 2.196, 12.075], [3.418, 7.872, 9.767], [9.83, 2.774, 5.592], [2.514, 5.866, 5.717], [5.71, 3.415, 8.065], [0.156, 1.949, 12.339], [1.383, 0.928, 11.97], [7.04, 8.724, 5.891], [6.5, 3.578, 12.997], [0.72, 9.957, 12.271], [8.46, 1.379, 8.073], [5.338, 3.529, 9.625], [9.364, 0.226, 10.734], [4.424, 7.41, 6.637], [8.264, 7.092, 11.273], [5.634, 8.903, 5.087], [5.7, 5.6, 11.709], [9.34, 1.737, 11.37], [9.16, 6.843, 7.43], [8.917, 5.226, 5.38], [3.136, 1.641, 9.69], [7.815, 7.427, 9.763], [3.354, 1.25, 6.569], [6.888, 8.104, 7.413], [9.434, 5.931, 11.028], [7.098, 3.296, 5.796], [4.581, 2.198, 6.057], [8.854, 0.055, 7.223], [2.835, 0.92, 12.716], [5.486, 1.029, 12.619], [1.863, 7.658, 7.514], [10.481, 6.095, 12.09], [7.067, 6.385, 12.085], [4.184, 0.288, 11.984], [8.114, 7.74, 5.145], [9.162, 1.558, 24.898], [6.943, 1.387, 19.572], [8.059, 5.09, 21.24], [6.353, 1.556, 24.948], [9.163, 5.06, 24.896], [2.848, 8.552, 21.227], [1.423, 3.307, 23.137], [3.918, 8.556, 24.899], [5.349, 8.554, 21.065], [0.076, 1.582, 21.07], [1.576, 8.563, 19.63], [10.457, 10.305, 24.525], [5.306, 1.758, 20.671], [4.011, 3.309, 20.886], [3.913, 1.563, 24.894], [5.31, 4.85, 20.661], [7.79, 1.558, 23.426], [0.999, 5.239, 17.094], [3.954, 6.806, 22.94], [2.867, 10.321, 19.31], [9.169, 8.559, 24.899], [7.764, 3.315, 19.305], [2.856, 6.782, 19.301], [3.91, 5.06, 24.9], [6.352, 5.056, 24.95], [3.948, 3.314, 22.94], [6.957, 5.24, 19.582], [5.207, 6.807, 24.525], [6.814, 8.559, 19.648], [2.542, 5.058, 23.424], [9.42, 3.303, 20.79], [9.52, 6.844, 20.839], [4.212, 6.807, 20.759], [6.673, 3.307, 23.136], [10.46, 6.807, 24.521], [0.396, 6.824, 19.293], [0.3, 3.3, 19.237], [5.672, 10.249, 19.244], [9.645, 6.175, 16.058], [9.199, 3.306, 22.942], [1.505, 5.077, 19.627], [1.516, 1.541, 19.63], [7.79, 5.058, 23.425], [4.22, 10.3, 20.768], [9.202, 10.306, 22.941], [1.103, 5.058, 24.947], [7.033, 8.365, 14.929], [9.52, 10.285, 20.834], [1.103, 1.556, 24.952], [6.359, 8.559, 24.951], [6.676, 10.306, 23.133], [5.202, 3.308, 24.523], [8.171, 6.843, 19.294], [8.164, 10.289, 19.292], [6.678, 6.808, 23.139], [5.21, 10.306, 24.524], [1.426, 10.308, 23.137], [3.953, 10.304, 22.942], [8.088, 8.561, 21.25], [9.203, 6.809, 22.939], [2.818, 3.324, 19.287], [2.545, 8.558, 23.425], [2.539, 1.558, 23.426], [2.792, 1.541, 21.262], [2.787, 5.076, 21.261], [1.429, 6.809, 23.131], [1.571, 8.505, 17.238], [10.453, 3.306, 24.525], [0.405, 10.308, 19.287], [7.794, 8.558, 23.426], [1.11, 8.556, 24.948], [0.147, 8.566, 21.1], [5.676, 6.864, 19.25], [6.989, 8.471, 16.074], [9.907, 10.17, 15.452], [1.119, 2.134, 16.361], [3.586, 3.549, 15.458], [0.073, 5.034, 21.062], [2.628, 5.385, 14.408], [1.64, 1.536, 17.218], [5.392, 1.337, 16.67], [6.558, 5.009, 17.226], [4.15, 0.586, 10.398], [3.122, 4.465, 14.905], [8.136, 1.171, 15.448], [6.944, 8.597, 17.233], [8.058, 1.536, 21.234], [2.141, 8.692, 16.235], [0.067, 5.718, 16.577], [6.252, 5.137, 16.138], [2.692, 8.86, 15.242], [0.587, 2.703, 15.515], [4.182, 9.178, 12.099], [6.051, 1.947, 17.427], [4.751, 0.734, 15.937], [9.023, 0.422, 15.426]]}, "structure_after_r2SCAN": {"cell_angstrom": [10.5, 10.5, 30.0], "elements": "Si O Si O O O O O O Si O O Si O O O Si O O O Si O O O Si O O O O O Si O Si Si Si Si Si Si O O O O O Si Si O O O Si O O Si O Si Si O O Si O Si O O O O Si O O O O O Si O O Hf O O O O O O O O Hf Hf O Hf O O Hf O O O O O O O O O Hf Hf Hf Hf Hf Hf Hf O Hf O O O O O Hf Hf Hf Hf O O O Hf O O O Hf O O O Hf O O O O O Hf Hf O O O O Hf O Hf O O O C O C O O O O C O O C O O O C C C O O O O O C", "tags": "001010011000010001111111000001010000111000110110110101100110010001101110211221221112112121212112221212111221111211212211222211222212122112121221111111111111111111111111", "positions_angstrom": [[4.132, 8.754, 5.749], [2.688, 8.373, 5.048], [10.039, 9.36, 11.379], [7.721, 10.191, 6.11], [8.839, 8.431, 12.038], [3.812, 10.216, 6.357], [1.936, 1.716, 5.868], [3.743, 3.21, 9.872], [4.699, 6.828, 11.831], [5.612, 3.394, 6.461], [0.353, 2.418, 7.958], [10.269, 0.332, 6.464], [8.254, 7.881, 8.285], [9.284, 2.814, 10.151], [8.756, 3.938, 7.72], [3.432, 5.638, 8.168], [9.342, 2.672, 8.551], [1.711, 1.36, 10.38], [2.204, 7.61, 11.9], [6.233, 2.644, 10.533], [3.629, 7.918, 11.299], [5.671, 5.112, 10.099], [8.037, 1.865, 12.319], [1.55, 6.154, 9.836], [0.407, 1.832, 6.419], [3.043, 1.366, 8.137], [9.001, 9.326, 8.268], [4.945, 4.82, 6.038], [0.233, 7.231, 5.369], [0.301, 8.312, 10.454], [9.237, 6.753, 5.807], [5.298, 4.486, 12.656], [8.638, 3.799, 6.093], [2.546, 6.866, 8.792], [3.883, 5.871, 6.612], [1.753, 7.31, 5.895], [0.83, 6.814, 11.172], [6.5, 2.287, 12.068], [3.516, 7.893, 9.663], [9.83, 2.774, 5.592], [2.514, 5.866, 5.717], [5.71, 3.415, 8.065], [0.173, 1.998, 12.294], [1.391, 0.966, 11.932], [7.04, 8.724, 5.891], [6.432, 3.66, 13.028], [0.723, 10.029, 12.318], [8.46, 1.379, 8.073], [5.301, 3.621, 9.601], [9.369, 0.23, 10.777], [4.424, 7.41, 6.637], [8.448, 7.036, 11.196], [5.634, 8.903, 5.087], [5.791, 5.717, 11.592], [9.345, 1.752, 11.363], [9.16, 6.843, 7.43], [8.917, 5.226, 5.38], [3.13, 1.713, 9.669], [7.82, 7.467, 9.764], [3.354, 1.25, 6.569], [6.888, 8.104, 7.413], [9.693, 6.086, 10.905], [7.098, 3.296, 5.796], [4.581, 2.198, 6.057], [8.854, 0.055, 7.223], [2.854, 1.024, 12.656], [5.501, 1.117, 12.609], [1.863, 7.658, 7.514], [11.079, 6.128, 12.653], [7.256, 6.246, 11.98], [4.204, 0.382, 11.933], [8.114, 7.74, 5.145], [8.666, 1.886, 23.858], [6.378, 1.752, 18.559], [7.555, 5.413, 20.221], [5.857, 1.884, 23.908], [8.667, 5.388, 23.855], [2.316, 8.887, 20.215], [0.927, 3.635, 22.096], [3.422, 8.885, 23.859], [4.832, 8.883, 20.033], [-0.435, 1.906, 20.039], [1.042, 8.888, 18.602], [9.961, 10.633, 23.484], [4.805, 2.001, 19.783], [3.583, 3.654, 19.795], [3.417, 1.891, 23.854], [4.822, 5.291, 19.859], [7.295, 1.886, 22.385], [0.828, 5.586, 16.161], [3.458, 7.134, 21.899], [2.34, 10.639, 18.292], [8.673, 8.887, 23.858], [7.338, 3.617, 18.32], [2.326, 7.113, 18.307], [3.414, 5.388, 23.859], [5.856, 5.384, 23.909], [3.452, 3.642, 21.899], [6.362, 5.513, 18.566], [4.711, 7.135, 23.485], [6.278, 8.872, 18.59], [2.046, 5.386, 22.383], [8.905, 3.63, 19.731], [8.974, 7.152, 19.774], [3.702, 7.134, 19.735], [6.177, 3.636, 22.095], [9.964, 7.135, 23.48], [-0.138, 7.147, 18.267], [-0.204, 3.619, 18.2], [5.132, 10.573, 18.215], [9.478, 6.58, 15.167], [8.703, 3.634, 21.901], [1.003, 5.392, 18.593], [1.011, 1.879, 18.608], [7.294, 5.386, 22.384], [3.707, 10.633, 19.729], [8.706, 10.634, 21.901], [0.608, 5.386, 23.906], [6.251, 8.67, 13.873], [8.981, 10.624, 19.771], [0.607, 1.884, 23.912], [5.864, 8.887, 23.91], [6.181, 10.634, 22.093], [4.707, 3.636, 23.482], [7.613, 7.148, 18.284], [7.615, 10.634, 18.265], [6.182, 7.137, 22.098], [4.714, 10.634, 23.483], [0.93, 10.636, 22.096], [3.457, 10.632, 21.902], [7.556, 8.892, 20.215], [8.707, 7.137, 21.898], [2.322, 3.66, 18.264], [2.05, 8.886, 22.385], [2.043, 1.886, 22.385], [2.288, 1.882, 20.231], [2.278, 5.396, 20.236], [0.933, 7.137, 22.091], [1.112, 8.742, 16.275], [9.957, 3.634, 23.485], [-0.125, 10.642, 18.254], [7.299, 8.886, 22.386], [0.614, 8.884, 23.908], [-0.396, 8.892, 20.059], [5.123, 7.175, 18.225], [6.305, 8.737, 15.014], [9.699, 10.581, 14.879], [0.706, 2.617, 15.479], [3.51, 3.758, 15.031], [-0.434, 5.358, 20.014], [3.06, 5.884, 14.188], [1.221, 1.878, 16.242], [4.875, 1.481, 15.842], [6.356, 5.365, 16.236], [4.205, 0.721, 10.363], [3.296, 4.818, 14.577], [7.511, 0.928, 15.146], [6.368, 8.817, 16.187], [7.549, 1.845, 20.228], [1.823, 8.988, 15.363], [-0.093, 6.09, 15.625], [6.279, 5.7, 15.135], [2.508, 9.217, 14.477], [0.198, 3.317, 14.729], [4.219, 9.286, 12.001], [5.496, 2.255, 16.469], [4.252, 0.723, 15.261], [8.606, 0.508, 14.993]]}, "run_times": ["melt and quench of 2 cells with the learned potential PET-MAD, 64 runs (168 atoms): 2,936 to 5,599 s each on 4 vCPUs (AMD EPYC).", "r²SCAN relaxation, 125 runs (168 atoms): 223 to 1,000 s each on 16 vCPUs (AMD EPYC, Intel Xeon).", "HSE06 single point, 3 runs (168 atoms): 396 to 629 s each on 16 vCPUs (AMD EPYC).", "r²SCAN relaxation (168 atoms): 431 s on 16 vCPUs (AMD EPYC)."]}